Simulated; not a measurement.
{"formula": "Tb4GaSbS9", "space_group": "Aea2", "property": "relaxed structure and ground state", "method": {"name": "revPBE", "program": "our DFT code", "in_general": "The crystal is relaxed with density functional theory in our DFT code, a plane-wave PAW code, using revPBE, a GGA functional, with spin. DFT starts from a learned potential's guess (PET-MAD or PET-OMat) where that lies near the starting structure, and from the starting structure too where the guess goes far. A few collinear magnetic orders are tried wherever a moment survives, and the relaxation keeps the starting symmetry unless such an order lowers it. All this is at 0 K, for perfectly ordered crystals, without zero-point energy, spin–orbit coupling, a Hubbard U or long-range dispersion forces.", "caveats": ["Holding 4f in the core can leave false steps in formation energy against La and Lu, which keep it in the valence. We haven't measured them in revPBE. A frozen 4f shell overstates the lanthanides' contraction. In our r²SCAN tests against measured cells, insulators' volumes were typically 2% too large with Pr or Nd and 1 to 2% too small with Dy to Tm, against 0.5% too large with Y, La or Lu.", "Our PAW files hold the 4f electrons of Tb in the core, as those of a trivalent ion, so its 4f moments and levels are left out unless a method treats that shell by name."]}, "notes": ["Tb is calculated as trivalent, with its 4f electrons held in the core, so their moment and levels are left out. Its PAW file is pslibrary's, regenerated by Quantum ESPRESSO 7.5's atomic code with an added f projector that was set by agreement with VASP.", "Holding 4f in the core can leave false steps in formation energy against La and Lu, which keep it in the valence. We haven't measured them in revPBE. A frozen 4f shell overstates the lanthanides' contraction. In our r²SCAN tests against measured cells, insulators' volumes were typically 2% too large with Pr or Nd and 1 to 2% too small with Dy to Tm, against 0.5% too large with Y, La or Lu."], "values": {"volume_Å3_per_atom": 23.13, "density_g_per_cm3": 5.34, "formation_energy_eV_per_atom": -1.488, "band_gap_eV": 2.27, "least_direct_gap_eV": 2.29, "magnetic_order_without_4f_moments": "none"}, "structure": {"cell": {"a": 13.681, "b": 14.072, "c": 14.415}, "sites": [["Tb", "8b", 0.0983, 0.1709, 0], ["Tb", "8b", 0.1053, 0.1094, 0.4556], ["Tb", "8b", 0.1886, 0.1644, 0.7202], ["Tb", "8b", 0.1903, 0.3897, 0.4929], ["Ga", "8b", 0.0897, 0.3938, 0.2284], ["Sb", "8b", 0.1135, 0.4192, 0.7685], ["S", "4a", 0, 0, 0.0063], ["S", "4a", 0, 0, 0.6366], ["S", "8b", 0.0167, 0.1929, 0.8188], ["S", "8b", 0.0712, 0.2551, 0.575], ["S", "8b", 0.0829, 0.0929, 0.2617], ["S", "8b", 0.099, 0.4095, 0.9399], ["S", "8b", 0.1882, 0.2997, 0.1336], ["S", "8b", 0.1976, 0.4844, 0.3168], ["S", "8b", 0.2453, 0.2313, 0.3888], ["S", "8b", 0.245, 0.0581, 0.0719]], "relaxed_in": "revPBE", "starting_structure": "a measured one from the Crystallography Open Database", "before_relaxation": {"space_group": "Aea2", "cell": {"a": 13.53, "b": 13.85, "c": 14.05}, "sites": [["Tb", "8b", 0.1008, 0.1716, 0], ["Tb", "8b", 0.1036, 0.1113, 0.4472], ["Tb", "8b", 0.1824, 0.1658, 0.7167], ["Tb", "8b", 0.1864, 0.3908, 0.4897], ["Ga", "8b", 0.0919, 0.3949, 0.2266], ["Sb", "8b", 0.1129, 0.4203, 0.7594], ["S", "4a", 0, 0, 0.0079], ["S", "4a", 0, 0, 0.6345], ["S", "8b", 0.0088, 0.1957, 0.8211], ["S", "8b", 0.0681, 0.2531, 0.5738], ["S", "8b", 0.0814, 0.0941, 0.2491], ["S", "8b", 0.0994, 0.4105, 0.9327], ["S", "8b", 0.1901, 0.3014, 0.1312], ["S", "8b", 0.1971, 0.4887, 0.3149], ["S", "8b", 0.2458, 0.2342, 0.3837], ["S", "8b", 0.2489, 0.0573, 0.0688]]}}, "measured": ["Measured at an unlisted temperature: a = 13.530 Å, b = 13.850 Å and c = 14.050 Å (Chen et al., Journal of the American Chemical Society, 2011; COD 4105842). The relaxed volume is 5.4% larger. In the measured cell, the relaxed fractional coordinates put every atom within 0.15 Å of its measured place."], "notes_on_the_results": {"notes": ["Relaxed Tb₄GaSbS₉: space group Aea2, 60 atoms in the primitive cell, 23.13 Å³ per atom, 5.34 g/cm³", "Neighbours: Tb1 has 7 S (6 at 2.76 to 2.92 and 1 at 3.47 Å) [2 more S at 3.93 to 3.96 Å]. Tb2 has 7 S (6 at 2.72 to 2.82 and 1 at 3.35 Å) [2 more S at 3.79 to 3.80 Å]. Tb3 has 8 S (6 at 2.76 to 2.93 and 2 at 3.34 to 3.67 Å). Tb4 has 7 S at 2.73 to 3.04 Å. Ga has 4 S (1 at 2.30, 2 at 2.33 and 1 at 2.34 Å) [GaS₄ tetrahedron, angles 105 to 113°]. Sb has 4 S (2 at 2.48, 1 at 2.69 and 1 at 2.83 Å) [SbS₄, all to one side, with angles of 81 to 160°]. S1 has 4 Tb (2 at 2.76 and 2 at 3.04 Å). S2 has 2 Ga at 2.34 Å (111° apart) and 4 Tb (2 at 3.35 and 2 at 3.67 Å). S3 has 1 Ga at 2.30 Å and 2 Tb at 2.78 and 2.86 Å. S4 and S9 have 4 Tb at 2.72 to 2.93 Å. S5 has 2 Sb at 2.48 and 2.69 Å and 2 Tb at 2.82 and 3.34 Å. S6 has 1 Sb at 2.48 Å and 4 Tb (2 at 2.82, 1 at 2.99 and 1 at 3.47 Å). S7 has 1 Ga at 2.33 Å and 3 Tb (1 at 2.83, 1 at 2.91 and 1 at 2.92 Å). S8 has 1 Ga at 2.33 Å, 1 Sb at 2.83 Å and 2 Tb at 2.87 and 2.89 Å. S10 has 4 Tb (1 at 2.73, 1 at 2.74 and 2 at 2.76 Å). The shortest Tb–Sb distance is 3.79 Å, Sb–Sb 3.85 Å, Ga–Ga 3.87 Å and Tb–Ga 3.90 Å.", "Formation energy: −1.488 eV per atom, from hcp Tb (space group P6_3/mmc), α-Ga (space group Cmce), rhombohedral Sb (space group R-3m) and orthorhombic S₈ (space group Fddd).", "Magnetism: no moments survive from a start with parallel spins. Tb's 4f moment is left out, since its 4f electrons are held in the core.", "Band gap (revPBE): 2.27 eV, indirect, from a point near k = (0.36, 0.02, 0) to the zone-boundary point k = (0, 0, 1). The least direct gap is 2.29 eV, at the zone-boundary point k = (0, 0, 1). Here k is in the reciprocal axes of the conventional cell."]}, "run_times": {"this_calculation": ["The learned potential PET-OMat, first guess at the structure, which DFT may not use (60 atoms): 9 s on 4 vCPUs (AMD EPYC).", "Our DFT code, revPBE single point, 2 runs (60 atoms): 37 s (32 k-points) and 78 s (8 k-points, spin-polarised) on 16 vCPUs (AMD EPYC).", "Our DFT code, revPBE relaxation (60 atoms, 8 k-points, 9 steps): 3.4 min on 16 vCPUs (AMD EPYC).", "Our DFT code, revPBE single point with band energies, 3 runs (60 atoms, 8 k-points): from 65 s (bands at 11 k-points) to 3.3 min (bands at 27 k-points) on 16 vCPUs (AMD EPYC), summing to 6.6 min.", "Together these used 3.2 vCPU-hours."]}}